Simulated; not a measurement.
{"material": "MgAg", "structure_type": "space group Pm-3m", "space_group": "Pm-3m (221)", "method": "Plane-wave PAW DFT, on a perfect, fully ordered crystal. r²SCAN, PBEsol and RPBE each relaxed it at 0 K within its space group, and searched its primitive cell for a lower electronic or magnetic state. Each keeps its own lattice. The main method is r²SCAN, whose lattice and moments any further method takes, with no such search. Spin–orbit coupling is left out unless it's named. The linearised Boltzmann equation was solved with harmonic phonons and their couplings from density-functional perturbation theory. It leaves out thermal expansion, anharmonicity, defects, and scattering by other electrons or by spins. A mean resistivity is that of the mean conductivity. A mean free path is the Fermi surface's ρλ over the resistivity, unless it's weighted by the current.", "lab_check": "This method missed its lab check. At room temperature the main method differed from the measured phonon-limited resistivities of 10 compounds by a factor of 1.6 on average (7 too low). Studies of one compound can differ by 70%. It differed from 16 less certain values, most of which include defects' resistance, by a factor of 1.9 on average (15 too low).", "conventional_cell_by_method": {"r²SCAN": {"a_A": 3.3033}, "PBEsol": {"a_A": 3.2831}, "RPBE": {"a_A": 3.3802}}, "primitive_cell_in_r²SCAN": {"vectors_A": [[3.3033, 0.0, 0.0], [0.0, 3.3033, 0.0], [0.0, 0.0, 3.3033]], "fractional_sites": [["Mg", 0.0, 0.0, 0.0], ["Ag", 0.5, 0.5, 0.5]]}, "by_method": {"r²SCAN": {"resistivity_uohm_cm": {"295 K": 3.67, "373 K": 4.69, "673 K": 8.61}, "at_295_K": {"mean_free_path_nm": 25.2, "current_weighted_mean_free_path_nm": 26.5}, "on_the_0_K_Fermi_surface": {"electron_phonon_coupling": 0.234, "transport_coupling": 0.246, "log_mean_phonon_meV": 12.7, "squared_plasma_energy_eV2": 74.4}}, "PBEsol": {"resistivity_uohm_cm": {"295 K": 3.68, "373 K": 4.72, "673 K": 8.64}, "at_295_K": {"mean_free_path_nm": 24.7, "current_weighted_mean_free_path_nm": 26.2}, "on_the_0_K_Fermi_surface": {"electron_phonon_coupling": 0.23, "transport_coupling": 0.243, "log_mean_phonon_meV": 12.2, "squared_plasma_energy_eV2": 72.5}}, "RPBE": {"resistivity_uohm_cm": {"295 K": 3.94, "373 K": 5.04, "673 K": 9.23}, "at_295_K": {"mean_free_path_nm": 24.1, "current_weighted_mean_free_path_nm": 25.1}, "on_the_0_K_Fermi_surface": {"electron_phonon_coupling": 0.244, "transport_coupling": 0.24, "log_mean_phonon_meV": 12.1, "squared_plasma_energy_eV2": 68.5}}, "r²SCAN with spin–orbit coupling": {"resistivity_uohm_cm": {"295 K": 3.73, "373 K": 4.78, "673 K": 8.77}, "at_295_K": {"mean_free_path_nm": 24.8, "current_weighted_mean_free_path_nm": 26.1}, "on_the_0_K_Fermi_surface": {"electron_phonon_coupling": 0.236, "transport_coupling": 0.249, "log_mean_phonon_meV": 12.6, "squared_plasma_energy_eV2": 74.0}}}, "mean_resistivity_at_295_K": {"range_across_methods_as_percent_of_their_mean": 7.4, "over_copper's_in_the_same_functional": {"r²SCAN": 2.21, "PBEsol": 2.27, "RPBE": 2.11, "r²SCAN with spin–orbit coupling": 2.25}}, "convergence_in_r²SCAN_at_295_K": {"meshes": {"electrons": [16, 16, 16], "phonons": [4, 4, 4], "scattering": [16, 16, 16]}, "compared_with": {"electrons": [24, 24, 24], "phonons": [6, 6, 6], "scattering": [24, 24, 24]}, "largest_change_of_the_resistivity_along_an_axis_percent": 0.4}, "run_times": ["r²SCAN relaxation of the crystal, with a search for lower electronic states, in the DFT code (2 atoms): 31 s on 32 vCPUs (AMD EPYC).", "PBEsol relaxation of the crystal, with a search for lower electronic states, in the DFT code (2 atoms): 12 s on 32 vCPUs (AMD EPYC).", "RPBE relaxation of the crystal, with a search for lower electronic states, in the DFT code (2 atoms): 45 s on 32 vCPUs (Intel Xeon).", "r²SCAN phonons and phonon-limited resistivity, in the DFT code, 2 runs (2 atoms): 38 to 64 s each on one H100.", "PBEsol phonons and phonon-limited resistivity, in the DFT code (2 atoms): 64 s on 32 vCPUs (AMD EPYC).", "RPBE phonons and phonon-limited resistivity, in the DFT code, 2 runs (2 atoms): 112 to 938 s each on 32 vCPUs (AMD EPYC 9755, Intel Xeon).", "r²SCAN with spin–orbit coupling phonons and phonon-limited resistivity, in the DFT code, 2 runs (2 atoms): 430 to 456 s each on 32 vCPUs (AMD EPYC 9755, Intel Xeon).", "r²SCAN phonons and phonon-limited resistivity, in the DFT code (2 atoms): 86 s on 32 vCPUs (AMD EPYC).", "PBEsol phonons and phonon-limited resistivity, in the DFT code (2 atoms): 43 s on one H100."]}